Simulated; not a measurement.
{"formula": "Cd5Te4S", "space_group": "R3m", "property": "surface energy and band edges", "of": {"face": "(0 1 -1 20)", "terminations": ["Cd5Te4S, with Cd5Te4S at 2.26 Å beneath it as cut", "Cd5Te4S, with Cd5Te4S at 2.26 Å beneath it as cut"]}, "method": {"name": "r²SCAN+rVV10 on a slab, with HSE06 for the band edges that are marked so", "program": "dft", "known_error": "In our tests on ten faces, ionisation energies were on average 0.4 eV off in HSE06 and 0.8 in r²SCAN, and up to 1.1 and 1.7 too low (MgO), and seven faces' affinities 0.3 and 0.4 eV off on average, and up to 0.9 and 1.2; the surface energy is untested."}, "notes": ["The cut breaks 5.6 Cd–Te (2.80 to 2.82 Å) and 1.4 Cd–S (2.53 to 2.67 Å) bonds per nm², for the two new faces together.", "The slab's two sides end in the same planes, but their atoms may lie differently, so its energy and stress are their means, and any pair of numbers has one for each.", "The slab is bare and stoichiometric. A learned potential (PET-OMat) chose its cut and starting positions, from which r²SCAN+rVV10 relaxed it, with its middle held. A reconstruction may have been missed.", "The remaining notes are on the crystal's structure and ground state.", "Without spin–orbit coupling, a narrow gap in r²SCAN+rVV10 of a compound of Sb, Te, Hg or Tl can be too wide as well as too narrow.", "With spin–orbit coupling a gap in r²SCAN+rVV10 is usually too narrow, so it needn't be nearer the real one than the gap without."], "caution": "Some of these results are doubtful; see the notes after them.", "values": {"mean_surface_energy_J_per_m2": 0.36, "ionisation_energy_eV": [5.4, 5.43], "electron_affinity_eV": [4.7, 4.72], "ionisation_energy_hse06_eV": [5.62, 5.64], "electron_affinity_hse06_eV": [4.49, 4.51], "mean_tensile_surface_stress_averaged_over_directions_N_per_m": 0.3, "outer_atoms_move_out_from_slab_middle_A": [{"Cd": -0.59, "Te": 0.29, "S": -0.27}, {"Cd": {"least": -0.9, "greatest": -0.43}, "Te": {"least": 0.23, "greatest": 0.33}, "S": -0.17}]}, "structure": {"cell": {"a": 4.513, "c": 55.361}, "sites": [["Cd", "3a", 0, 0, 0], ["Cd", "3a", 0, 0, 0.1949], ["Cd", "3a", 0, 0, 0.3898], ["Cd", "3a", 0, 0, 0.5974], ["Cd", "3a", 0, 0, 0.7923], ["Te", "3a", 0, 0, 0.1441], ["Te", "3a", 0, 0, 0.5466], ["Te", "3a", 0, 0, 0.7416], ["Te", "3a", 0, 0, 0.949], ["S", "3a", 0, 0, 0.3441]], "relaxed_in": "r²SCAN+rVV10", "starting_structure": "a calculated one from the Materials Project", "slab": {"atoms": 80, "thickness_A": 18.1, "surface_cell": {"a": 4.51, "b": 31.93, "gamma": 90.0}}}, "ground_state": {"method": "r²SCAN+rVV10", "program": "dft", "energy_above_hull_meV_per_atom": 31, "magnetic_order": "none"}, "notes_on_the_results": {"notes": ["Relaxing moves Cd atoms by up to 1.3 Å, so the values are of a face that has rearranged, and may no longer end as it was cut.", "The values leave out spin–orbit coupling, which takes the crystal's gap from 0.70 to 0.44 eV, and can move both band edges."]}, "run_times": {"this_property": ["The learned potential PET-OMat, first guess at the structure, which DFT may not use (10 atoms): 12 s on 4 vCPUs (AMD EPYC).", "The learned potential PET-OMat, screening and relaxations of candidate slabs, 4 runs (at most 128 atoms): from 68 s (1 face) to 3.9 min (14 faces) on 16 vCPUs (AMD EPYC), summing to 8.9 min.", "r²SCAN+rVV10 relaxation in a fixed cell (50 atoms, 6 k-points, cell with vacuum, 4 steps): 61 s on 16 vCPUs (AMD EPYC).", "r²SCAN+rVV10 relaxation in a fixed cell (50 atoms, 5 k-points, cell with vacuum, 4 steps): 6 s on one H100 GPU.", "r²SCAN+rVV10 single point, 5 runs: from 36 s (10 atoms, 128 k-points) to 7.8 min (50 atoms, 8 k-points, cell with vacuum) on 4 vCPUs, summing to 11 min.", "r²SCAN+rVV10 single point (50 atoms, 7 k-points, cell with vacuum): 5 s on one H100 GPU.", "r²SCAN+rVV10 relaxation in a fixed cell, 2 runs (80 atoms, cell with vacuum): 4.1 min (5 k-points, 5 steps) and 4.3 min (6 k-points, 6 steps) on 16 vCPUs (Intel Xeon).", "r²SCAN+rVV10 single point, 15 runs: from 36 s (50 atoms, 4 k-points, cell with vacuum) to 14 min (80 atoms, 21 k-points, cell with vacuum) on 16 vCPUs, summing to 64 min.", "r²SCAN+rVV10 single point with band energies, 2 runs (80 atoms, cell with vacuum): 5.6 min (8 k-points, bands at 11 k-points) and 7.9 min (7 k-points, bands at 13 k-points) on 16 vCPUs (Intel Xeon).", "r²SCAN+rVV10 single point with band energies, 2 runs (10 atoms, bands at 1 k-point): 22 s (64 k-points) and 27 s (100 k-points) on 4 vCPUs (Intel Xeon).", "HSE06 single point (10 atoms, 64 k-points): 22 s on 16 vCPUs (AMD EPYC).", "HSE06 single point, 2 runs (50 atoms, cell with vacuum): 7.3 min (3 k-points) and 8.5 min (4 k-points) on 16 vCPUs (Intel Xeon).", "Together these used 31 vCPU-hours and 11 s of an H100.", "These runs were for 6 cuts of its faces together."]}}